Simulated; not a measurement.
{"material": "amorphous Hf₀.₅La₀.₅O₁.₂₇N₀.₃₂ on In₂AsP", "family": "amorphous insulators on silicon, germanium and other cubic channels", "design": {"channel": "In2AsP", "host": "La", "guest": "Hf", "share": 0.5, "nitrogen": 0.2}, "what": "one cell of amorphous Hf₀.₅La₀.₅O₁.₂₇N₀.₃₂", "formula": "Hf19La19N13O47", "method": "Quenched from the melt with the learned potential PET-MAD, which also gave the vibrations, and relaxed with its cell in r²SCAN (our DFT code). The gap with vibrations is from one snapshot, so its difference from the gap at rest is noisy. A gap is at Γ. It passes over one filled level for every 20 anions, and up to as many empty ones that are spread over fewer than ten atoms. The optical permittivity is from r²SCAN in VASP.", "check_against_measurements": {"summary": "This method failed its check, against internal photoemission from one group on 12 channels and photoemission from seven groups on silicon. Between channels, a change in the insulator's conduction edge over the channel's valence edge was 0.68 eV off (root mean square), where 0.5 was allowed and predicting no change gives 0.70. A change of insulator was 0.69 eV off for electrons, against 0.64, and 0.87 for holes, against 0.92. Without silica, both were about twice as far off as predicting no change. Against internal photoemission, the conduction edges of insulators other than silica lay 0.5 eV too low on silicon, on average, and 0.5 eV too high on germanium. Barriers for holes were 0.7 eV too high on average, and Al₂O₃'s and HfO₂'s on silicon 0.9 to 2.3 eV too high. Nine of the alloy channels weren't compared, SiGe among them. The channel's gap, which the barrier for electrons subtracts, is unchecked, as are the density, the permittivity and the bonds.", "properties": {}}, "caveats": ["By our own rule, a cell is partly crystallised if its cations' strongest Bragg peak is over half a perfect crystal's. Glassy ones have 0.15 to 0.4 of it, and some lie between.", "The hybrid's gaps of these glasses can miss those of real films by about 2 eV either way. Silica's is 9.9 eV against a measured 8.9 (Afanas'ev and Stesmans, 2000)."], "quench_ps": 14.1, "partly_crystallised": false, "density_g_cm3": 7.553, "optical_permittivity_zz": 4.644, "gap_ev": {"r2scan": 3.064, "hse06": 3.867, "dielectric_dependent_pbe0": 4.337, "dielectric_dependent_pbe0_with_vibrations": 4.07}, "cations": {"Hf": {"anions_around": 5.684, "median_bond_angstrom": 2.094}, "La": {"anions_around": 6.789, "median_bond_angstrom": 2.507}}, "largest_force_left_ev_angstrom": 0.033, "structure_from_learned_potential": {"lattice_angstrom": [[11.546, 0.0, 0.0], [0.0, 11.546, 0.0], [0.0, 0.0, 11.546]], "sites_fractional": [["N", 0.1718, 0.7681, 0.332], ["Hf", 0.1704, 0.4468, 0.1015], ["Hf", 0.5107, 0.255, 0.6442], ["Hf", 0.7817, 0.664, 0.6239], ["O", 0.81, 0.9237, 0.3613], ["O", 0.0823, 0.5826, 0.189], ["La", 0.452, 0.9511, 0.0863], ["Hf", 0.6943, 0.8347, 0.2369], ["Hf", 0.8882, 0.9148, 0.5243], ["La", 0.7468, 0.3683, 0.7951], ["O", 0.8053, 0.6688, 0.2569], ["N", 0.6076, 0.4593, 0.282], ["Hf", 0.0685, 0.2733, 0.3299], ["La", 0.63, 0.7578, 0.8736], ["N", 0.5518, 0.9312, 0.292], ["O", 0.6549, 0.5989, 0.7455], ["O", 0.292, 0.5741, 0.0852], ["O", 0.0562, 0.4133, 0.4273], ["La", 0.2547, 0.455, 0.6338], ["O", 0.8513, 0.7089, 0.9105], ["La", 0.6506, 0.3113, 0.1318], ["Hf", 0.8736, 0.064, 0.261], ["O", 0.3743, 0.7735, 0.1328], ["O", 0.6372, 0.6471, 0.5252], ["N", 0.7784, 0.8291, 0.6856], ["La", 0.2602, 0.2126, 0.8507], ["O", 0.6153, 0.1196, 0.0436], ["O", 0.8716, 0.1599, 0.1098], ["N", 0.5336, 0.9189, 0.6283], ["Hf", 0.5404, 0.5222, 0.6345], ["O", 0.5858, 0.7055, 0.3141], ["O", 0.2716, 0.9894, 0.1981], ["La", 0.0426, 0.5735, 0.8176], ["O", 0.7971, 0.0561, 0.5791], ["N", 0.9298, 0.1878, 0.3733], ["O", 0.0327, 0.996, 0.2244], ["Hf", 0.2126, 0.717, 0.1675], ["O", 0.9301, 0.9796, 0.9231], ["O", 0.7802, 0.952, 0.1329], ["N", 0.254, 0.5382, 0.8262], ["La", 0.7651, 0.2441, 0.4909], ["La", 0.4311, 0.3995, 0.3749], ["O", 0.4462, 0.8829, 0.8882], ["O", 0.9799, 0.9448, 0.6803], ["O", 0.3683, 0.2929, 0.5336], ["Hf", 0.3964, 0.9463, 0.7349], ["O", 0.0729, 0.29, 0.1549], ["O", 0.4025, 0.1287, 0.7154], ["Hf", 0.7672, 0.0624, 0.9919], ["O", 0.7028, 0.9614, 0.8597], ["O", 0.8381, 0.2056, 0.8888], ["La", 0.8852, 0.5814, 0.0719], ["N", 0.0362, 0.4518, 0.9854], ["O", 0.0501, 0.9524, 0.4699], ["O", 0.4672, 0.215, 0.2617], ["O", 0.7107, 0.1574, 0.295], ["N", 0.6143, 0.3866, 0.5661], ["O", 0.9072, 0.7409, 0.513], ["Hf", 0.1716, 0.9461, 0.336], ["N", 0.0855, 0.5648, 0.6082], ["O", 0.3299, 0.7877, 0.6919], ["N", 0.8028, 0.4065, 0.0267], ["O", 0.5671, 0.1462, 0.504], ["O", 0.2595, 0.3826, 0.254], ["Hf", 0.6738, 0.0023, 0.69], ["La", 0.291, 0.7274, 0.8909], ["La", 0.4667, 0.8098, 0.4611], ["La", 0.2944, 0.1968, 0.1675], ["N", 0.4602, 0.3971, 0.7558], ["Hf", 0.956, 0.4447, 0.5747], ["La", 0.0252, 0.6295, 0.3848], ["O", 0.1908, 0.1539, 0.3573], ["Hf", 0.9471, 0.295, 0.0133], ["O", 0.4696, 0.6303, 0.9217], ["Hf", 0.6977, 0.5783, 0.3666], ["O", 0.8369, 0.519, 0.4693], ["Hf", 0.5627, 0.0968, 0.342], ["O", 0.4073, 0.5517, 0.5233], ["O", 0.222, 0.9957, 0.7134], ["Hf", 0.9121, 0.8477, 0.8166], ["N", 0.8838, 0.3052, 0.6541], ["O", 0.2988, 0.9412, 0.4671], ["O", 0.0702, 0.772, 0.8014], ["O", 0.1423, 0.7984, 0.0377], ["O", 0.0716, 0.185, 0.9232], ["O", 0.6486, 0.1793, 0.7245], ["La", 0.1489, 0.828, 0.6171], ["O", 0.6227, 0.7765, 0.0825], ["O", 0.2977, 0.0786, 0.9909], ["O", 0.5178, 0.4292, 0.038], ["La", 0.5043, 0.6114, 0.1355], ["La", 0.2516, 0.1285, 0.5529], ["Hf", 0.3998, 0.4665, 0.909], ["O", 0.2897, 0.3465, 0.0032], ["La", 0.1024, 0.9975, 0.0362], ["O", 0.153, 0.2597, 0.6775], ["O", 0.8682, 0.5358, 0.7092], ["La", 0.977, 0.1461, 0.7417]]}, "structure_after_r2scan": {"lattice_angstrom": [[11.639, 0.319, -0.097], [0.319, 11.241, 0.258], [-0.097, 0.258, 11.719]], "sites_fractional": [["N", 0.2179, 0.761, 0.3407], ["Hf", 0.177, 0.4507, 0.1102], ["Hf", 0.5056, 0.2598, 0.6502], ["Hf", 0.7868, 0.6461, 0.6208], ["O", 0.808, 0.9135, 0.3424], ["O", 0.0924, 0.592, 0.1972], ["La", 0.4608, 0.9554, 0.0827], ["Hf", 0.6976, 0.8274, 0.2317], ["Hf", 0.8658, 0.8968, 0.5111], ["La", 0.7458, 0.3613, 0.7761], ["O", 0.8021, 0.6615, 0.2559], ["N", 0.6317, 0.4336, 0.3073], ["Hf", 0.0612, 0.271, 0.3261], ["La", 0.6319, 0.7529, 0.872], ["N", 0.5527, 0.9281, 0.2871], ["O", 0.6639, 0.5902, 0.7465], ["O", 0.2982, 0.5748, 0.0936], ["O", 0.057, 0.4048, 0.4296], ["La", 0.2615, 0.4963, 0.6352], ["O", 0.8507, 0.7093, 0.9031], ["La", 0.6602, 0.302, 0.1338], ["Hf", 0.8758, 0.0561, 0.2551], ["O", 0.3762, 0.7782, 0.1129], ["O", 0.6388, 0.6437, 0.5261], ["N", 0.7807, 0.8191, 0.6707], ["La", 0.2565, 0.2237, 0.8583], ["O", 0.6254, 0.1242, 0.0234], ["O", 0.885, 0.1475, 0.1007], ["N", 0.5252, 0.9146, 0.6289], ["Hf", 0.541, 0.533, 0.6398], ["O", 0.5824, 0.6945, 0.3094], ["O", 0.2669, 0.9851, 0.2081], ["La", 0.0435, 0.5753, 0.8209], ["O", 0.7307, 0.0315, 0.5163], ["N", 0.9299, 0.1784, 0.3671], ["O", 0.0351, 0.9787, 0.2325], ["Hf", 0.2216, 0.7198, 0.173], ["O", 0.9421, 0.9852, 0.9121], ["O", 0.7841, 0.9432, 0.1224], ["N", 0.2562, 0.5469, 0.8347], ["La", 0.7626, 0.267, 0.4727], ["La", 0.451, 0.373, 0.3792], ["O", 0.4535, 0.8939, 0.8812], ["O", 0.9504, 0.9604, 0.6614], ["O", 0.3542, 0.3237, 0.5501], ["Hf", 0.3924, 0.9521, 0.7293], ["O", 0.0773, 0.2866, 0.1551], ["O", 0.3914, 0.1385, 0.7154], ["Hf", 0.7768, 0.0596, 0.9821], ["O", 0.7281, 0.951, 0.8483], ["O", 0.8423, 0.2176, 0.891], ["La", 0.8897, 0.5935, 0.0811], ["N", 0.0386, 0.4625, 0.995], ["O", 0.0327, 0.8851, 0.4553], ["O", 0.4829, 0.1948, 0.2629], ["O", 0.7161, 0.1508, 0.2871], ["N", 0.6143, 0.3909, 0.5806], ["O", 0.861, 0.7241, 0.4819], ["Hf", 0.1747, 0.9412, 0.3469], ["N", 0.0777, 0.586, 0.5947], ["O", 0.3172, 0.7981, 0.7111], ["N", 0.8108, 0.4148, 0.0532], ["O", 0.5354, 0.19, 0.4865], ["O", 0.2649, 0.3735, 0.2577], ["Hf", 0.67, 0.9881, 0.6723], ["La", 0.2911, 0.7384, 0.9045], ["La", 0.4513, 0.7916, 0.4494], ["La", 0.3047, 0.1907, 0.179], ["N", 0.4642, 0.402, 0.7632], ["Hf", 0.9815, 0.4187, 0.5874], ["La", 0.0365, 0.6463, 0.3996], ["O", 0.1861, 0.1485, 0.3638], ["Hf", 0.9497, 0.3042, 0.0188], ["O", 0.4753, 0.6285, 0.9235], ["Hf", 0.7074, 0.57, 0.3742], ["O", 0.8378, 0.4926, 0.4818], ["Hf", 0.5885, 0.0794, 0.362], ["O", 0.4112, 0.5918, 0.5298], ["O", 0.198, 0.0319, 0.7172], ["Hf", 0.8993, 0.8546, 0.8116], ["N", 0.8763, 0.2834, 0.6394], ["O", 0.2791, 0.9529, 0.4927], ["O", 0.0614, 0.7789, 0.8027], ["O", 0.1423, 0.8061, 0.0421], ["O", 0.0758, 0.1958, 0.9245], ["O", 0.6446, 0.1624, 0.7147], ["La", 0.1395, 0.8491, 0.6296], ["O", 0.6257, 0.7745, 0.0774], ["O", 0.2982, 0.0816, 0.9972], ["O", 0.5136, 0.4238, 0.0541], ["La", 0.5103, 0.6099, 0.1356], ["La", 0.2411, 0.1607, 0.5571], ["Hf", 0.4045, 0.466, 0.9145], ["O", 0.2929, 0.3465, 0.0099], ["La", 0.1002, 0.0086, 0.0478], ["O", 0.1223, 0.3147, 0.6711], ["O", 0.8835, 0.5123, 0.7132], ["La", 0.9865, 0.1417, 0.7512]]}, "run_times": ["r²SCAN and HSE06 on the channel's crystal in our DFT code (8 atoms): 118 s on 16 vCPUs (AMD EPYC).", "melt, quench and vibrations of the glass with PET-MAD, 6 runs (98 atoms): 749 to 2,158 s each on 4 vCPUs (AMD EPYC, Intel Xeon).", "r²SCAN relaxation of the glass in our DFT code, 6 runs (98 atoms): 384 to 1,051 s each on 16 vCPUs (AMD EPYC, Intel Xeon).", "levels of the glass in our DFT code, once with HSE06 and twice with dielectric-dependent PBE0, 6 runs (98 atoms): 467 to 2,624 s each on 16 vCPUs (AMD EPYC, Intel Xeon).", "melt and quench of the insulator on the channel with PET-MAD, 10 runs (239 atoms): 798 to 1,563 s each on 16 vCPUs (AMD EPYC, Intel Xeon).", "r²SCAN relaxation of the stack in our DFT code, 10 runs (239 atoms): 393 to 799 s each on 16 vCPUs (AMD EPYC, Intel Xeon)."]}